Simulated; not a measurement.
{"formula": "InGa2F9", "space_group": "P321", "property": "phonon spectrum", "method": {"name": "harmonic phonons by finite displacements in r²SCAN", "program": "The DFT code for the forces and phonopy 4.13 for the dynamical matrices, with our own scripts for the force constants, their interpolation and the sums", "known_error": "In our tests of r²SCAN on insulators without moments, the highest optical frequency at Γ, without any longitudinal shift, was typically 1.3% from the measured one (91 crystals) and the entropy at 298 K 1.2% (62), with nine in ten within about 6 and 4%, but one soft polar mode was 30% too low. Those tests had phonopy's usual interpolation, and not this one, which hasn't been tested against measurement. It's least sure for the softest sound waves, which it can make too stiff or too soft, and so for the displacements, above all in layers, chains or molecules."}, "notes": ["The force constants are from frozen waves at 4 distinct wavevectors, on a superlattice that is at least 10 Å across.", "The LO–TO splitting is from Born charges and ε∞ found by perturbation theory with r²SCAN.", "The optical frequencies at Γ are without the shift of the longitudinal modes.", "The sums over the modes are given whether or not the crystal survives to each temperature, and leave out anharmonicity and thermal expansion.", "An instability between the calculated wavevectors could be missed, as could a weak one to a uniform strain.", "The Debye temperature is that of a Debye spectrum with the same mean frequency, and can lie far from the usual one, which rests on the sound waves.", "The remaining notes are on the crystal's structure and ground state.", "The gap of a halide in r²SCAN is typically 25 to 35% too narrow, by our tests."], "values": {"has_imaginary_modes": false, "highest_frequency_cm-1": 655, "optical_frequencies_at_gamma_cm-1": [94, 94, 143, 143, 154, 163, 163, 199, 199, 204, 217, 217, 218, 221, 266, 279, 301, 301, 315, 315, 336, 338, 338, 347, 435, 435, 483, 483, 548, 554, 554, 642, 650], "highest_longitudinal_frequency_at_gamma_cm-1": 655, "frequencies_at_zone_boundary_cm-1": {"A": [50, 50, 87, 87, 109, 136, 137, 137, 157, 157, 190, 192, 192, 225, 225, 234, 235, 295, 298, 298, 307, 316, 316, 320, 341, 341, 354, 419, 419, 507, 507, 544, 544, 643, 645, 655], "L": [60, 73, 92, 106, 123, 129, 146, 147, 161, 168, 192, 193, 199, 202, 237, 241, 253, 260, 262, 269, 296, 300, 318, 335, 356, 356, 404, 446, 467, 509, 517, 544, 547, 574, 634, 636], "M": [77, 77, 89, 108, 111, 123, 147, 152, 163, 175, 185, 186, 202, 215, 228, 232, 253, 263, 266, 272, 284, 296, 324, 344, 361, 362, 391, 421, 491, 494, 522, 530, 545, 607, 628, 633]}, "dispersion_cm-1": {"(ζ, 0, 0)": {"ζ = 0": [0, 0, 0, 94, 94, 143, 144, 154, 163, 175, 199, 200, 204, 217, 218, 221, 241, 266, 279, 301, 312, 315, 315, 336, 338, 347, 372, 435, 440, 483, 486, 548, 554, 634, 642, 650], "ζ = 1/4*": [48, 56, 73, 101, 119, 127, 144, 158, 161, 167, 187, 190, 209, 214, 230, 235, 246, 248, 267, 293, 299, 304, 318, 330, 354, 368, 381, 429, 452, 498, 508, 534, 549, 625, 634, 642], "ζ = 1/2": [77, 77, 89, 108, 111, 123, 147, 152, 163, 175, 185, 186, 202, 215, 228, 232, 253, 263, 266, 272, 284, 296, 324, 344, 361, 362, 391, 421, 491, 494, 522, 530, 545, 607, 628, 633]}, "(ζ, ζ, 0)": {"ζ = 0": [0, 0, 0, 94, 94, 143, 144, 154, 163, 175, 199, 200, 204, 217, 218, 221, 241, 266, 279, 301, 312, 315, 315, 336, 338, 347, 372, 435, 440, 483, 486, 548, 554, 634, 642, 650], "ζ = 1/3*": [79, 79, 86, 111, 116, 116, 151, 159, 159, 175, 175, 182, 216, 218, 218, 228, 251, 251, 280, 280, 293, 310, 320, 320, 363, 363, 387, 459, 467, 467, 542, 542, 549, 603, 625, 625], "ζ = 1/2": [77, 77, 89, 108, 111, 123, 147, 152, 163, 175, 185, 186, 202, 215, 228, 232, 253, 263, 266, 272, 284, 296, 324, 344, 361, 362, 391, 421, 491, 494, 522, 530, 545, 607, 628, 633]}, "(0, 0, ζ)": {"ζ = 0": [0, 0, 0, 94, 94, 143, 143, 160, 163, 163, 199, 199, 204, 217, 217, 221, 266, 279, 294, 301, 301, 315, 315, 337, 338, 338, 347, 435, 435, 483, 483, 554, 554, 642, 646, 655], "ζ = 1/4*": [33, 44, 66, 72, 109, 122, 153, 153, 156, 165, 195, 196, 199, 211, 225, 229, 250, 290, 294, 299, 309, 312, 316, 329, 335, 343, 351, 414, 446, 471, 516, 539, 555, 643, 646, 655], "ζ = 1/2": [50, 50, 87, 87, 109, 136, 137, 137, 157, 157, 190, 192, 192, 225, 225, 234, 235, 295, 298, 298, 307, 316, 316, 320, 341, 341, 354, 419, 419, 507, 507, 544, 544, 643, 645, 655]}}, "density_of_states": {"bin_width_cm-1": 40, "percent_of_modes": [0, 5, 8, 10, 11, 10, 10, 10, 6, 5, 2, 4, 4, 7, 1, 6, 1]}, "mean_frequency_cm-1": 298, "mean_frequency_by_element_cm-1": {"In": 184, "Ga": 261, "F": 319}, "debye_temperature_of_the_mean_frequency_K": 572, "widest_gap_cm-1": 18, "branch_groups": [{"branches": 27, "range_cm-1": [0, 404], "kinetic_energy_percent": {"F": 69, "Ga": 20, "In": 11}}, {"branches": 6, "range_cm-1": [412, 556], "kinetic_energy_percent": {"F": 91}}, {"branches": 3, "range_cm-1": [574, 655], "kinetic_energy_percent": {"F": 92}}], "zero_point_energy_meV_per_atom": 55.4, "vibrational_free_energy_meV_per_atom": {"50 K": 55, "100 K": 53, "200 K": 42, "298 K": 23, "600 K": -75, "1000 K": -262}, "vibrational_entropy_J_per_K_mol_atoms": {"50 K": 1.6, "100 K": 5.9, "200 K": 15.2, "298 K": 22.8, "600 K": 38.4, "1000 K": 50.7}, "isochoric_heat_capacity_J_per_K_mol_atoms": {"50 K": 3.5, "100 K": 9.5, "200 K": 17.1, "298 K": 20.5, "600 K": 23.6, "1000 K": 24.5}, "isochoric_specific_heat_at_298_K_J_per_g_K": 0.579, "mean_on_site_force_constant_N_per_m": {"In": 334, "Ga": 363, "F": 145}, "rms_displacement_along_one_axis_at_298_K_Å": {"In": 0.081, "Ga": 0.077, "F": 0.112}, "rms_displacement_along_one_axis_at_0_K_Å": {"In": 0.035, "Ga": 0.037, "F": 0.063}, "rms_displacement_by_axis_at_298_K_Å": {"In": {"c": 0.071, "perpendicular to c": 0.085}, "Ga": {"c": 0.07, "perpendicular to c": 0.081}, "F": {"c": 0.11, "perpendicular to c": 0.112}}}, "structure": {"cell": {"a": 5.001, "c": 7.007}, "sites": [["In", "1a", 0, 0, 0], ["Ga", "2d", "1/3", "2/3", 0.3469], ["F", "3f", 0.6174, 0, 0.5], ["F", "6g", 0.0504, 0.3457, 0.1871]], "relaxed_in": "r²SCAN", "starting_structure": "a calculated one, made by putting other elements into a structure from the Materials Project or the Crystallography Open Database and relaxing it with the learned potential PET-OMat"}, "ground_state": {"method": "r²SCAN", "program": "dft", "energy_above_hull_meV_per_atom": 25, "magnetic_order": "none"}, "notes_on_the_results": {"notes": ["For the interpolation, each force constant, apart from the dipoles' part, which is summed by Ewald's method, is shared among its pair's periodic images, with weights that fall as the seventh power of their distance, and the shares are then adjusted to meet Born and Huang's conditions of rotational invariance and zero stress. That leaves the modes at the superlattice's own wavevectors as they were calculated.", "The zone's boundary is listed only where a wave doubles the cell. The softest mode there has 70% of its kinetic energy on F, 16% on In and 14% on Ga, and moves the atoms mostly perpendicular to c. F moves furthest.", "The dispersion's lines are in the reciprocal axes of the conventional cell, and run from Γ up to the wave that doubles the primitive cell. A point with * is interpolated, which is least sure for the lowest branches, and can make a real mode imaginary, or an imaginary one real. At ζ = 0 the longitudinal modes have their shift for that direction."]}, "run_times": {"this_property": ["r²SCAN single point, 59 runs: from 10 s (12 atoms, 72 k-points) to 27 s (24 atoms, 36 k-points) on 4 vCPUs (AMD EPYC), summing to 21 min.", "r²SCAN DFPT permittivity and Born charges with their ground state (12 atoms, 72 k-points, further k-points of its own for the field's response): 9 s on 16 vCPUs (AMD EPYC).", "phonopy, phonon spectrum and thermal properties from given force constants (12 atoms): 4 s on 4 vCPUs (AMD EPYC).", "phonopy, phonon spectrum and thermal properties from given force constants (12 atoms): 24 s on 1 vCPU (Intel Xeon).", "phonopy, phonon density of states from given force constants (12 atoms): 10 s on 1 vCPU (Intel Xeon).", "phonopy, phonon dispersion from given force constants (12 atoms): 1 s on 1 vCPU (Intel Xeon).", "Together these used 86 vCPU-minutes."]}}